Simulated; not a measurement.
{"series": "Al(C2H5)2Br*, on the clean faces of conductors", "what_changes": "the face", "about": "These values are gathered from the members' own records, and the series may have further members that aren't given here. A pair of members is compared in the methods that have both. The methods disagree on it if two put it in opposite orders, each by more than any stated margin, and it's otherwise too close to tell if one is within that margin. Signs are counted likewise. A percentage is null where the mean size is within the margin. Agreement between methods doesn't show that they're right.", "quantities": [{"quantity": "the energy of Al(C2H5)2Br(g) → Al(C2H5)2Br*, in eV", "methods_and_checks": ["Plane-wave PAW DFT. rev-vdW-DF2 made the structures and vibrations, from starts that learned potentials proposed, and r²SCAN+rVV10, optB88-vdW and RPBE are single points on those structures. optB88-vdW is close kin to rev-vdW-DF2, so their agreement shows little, and RPBE has no dispersion, so it binds large fragments too weakly. A star marks what is adsorbed. Each fragment is alone in its cell on a clean face, where a film that grows is crowded and rough. Energies are electronic, with no zero-point energy unless they say so. Against 9 binding energies of H, O and small molecules on Ru, Rh and Ir, derived from measurements, the mean absolute error was 0.33 eV (29% of the mean size) in rev-vdW-DF2, 0.49 (43%) in r²SCAN+rVV10, 0.33 (29%) in optB88-vdW and 0.29 (25%) in RPBE. In rev-vdW-DF2, all of them were too strong. RPBE's error is mostly that of NH₃ and two alkanes, which it binds too weakly or not at all. In rev-vdW-DF2, 7 differences between them of over 0.2 eV (0.61 on average) were 25% off, and 100% had the right sign. So rev-vdW-DF2 missed our pass mark (0.2 eV and 25%, with differences under 50% off and 85% right in sign). Trends between faces are barely tested. No measured case had a halogen, a precursor or a large ligand, or was on Mo or a compound. In all 26 whole reactions that were checked against tabulated enthalpies (of metal halides, carbonyls and RuO₄), all four methods put the way from the gaseous precursor to the film too far uphill, by a mean 1.6 to 1.9 eV a molecule (47% to 57% of the mean size). Their spread doesn't show this error, and how it's shared among the steps is unknown."], "members": [{"member": "Al₃Sc(111)", "note": "In DFT 2 of its 5 starts didn't stay whole, and the lowest of those became Al(C2H5)2* + Br*, so this minimum may be a high and short-lived one, whose energy is no guide to how strongly the face binds it.", "rev-vdW-DF2": -1.73, "r²SCAN+rVV10": -1.78, "optB88-vdW": -1.8, "RPBE": -0.52}, {"member": "Al₃Ta(110)", "note": "In DFT 2 of its 5 starts didn't stay whole, and the lowest of those became Al(C2H5)Br* + C2H5*, so this minimum may be a high and short-lived one, whose energy is no guide to how strongly the face binds it.", "rev-vdW-DF2": -1.75, "r²SCAN+rVV10": -1.89, "optB88-vdW": -1.73, "RPBE": -0.55}, {"member": "D0₂₃-ZrAl₃(110)", "note": "In DFT 4 of its 5 starts didn't stay whole, and the lowest of those became Al(C2H5)Br* + C2H5*, so this minimum may be a high and short-lived one, whose energy is no guide to how strongly the face binds it.", "rev-vdW-DF2": -1.7, "r²SCAN+rVV10": -1.82, "optB88-vdW": -1.68, "RPBE": -0.53}, {"member": "γ-TiAl(110)", "note": "In DFT 3 of its 5 starts didn't stay whole, and the lowest of those became Al(C2H5)Br* + C2H5*, so this minimum may be a high and short-lived one, whose energy is no guide to how strongly the face binds it.", "rev-vdW-DF2": -1.52, "r²SCAN+rVV10": -1.69, "optB88-vdW": -1.52, "RPBE": -0.46}], "agreement": {"margin": 0.05, "all methods but RPBE": {"on_each_member's_sign": {"agree": 4, "disagree": 0}, "on_each_pair's_order": {"agree": 3, "disagree": 1, "too_close_to_tell": 2}}, "all methods": {"on_each_member's_sign": {"agree": 4, "disagree": 0}, "on_each_pair's_order": {"agree": 3, "disagree": 1, "too_close_to_tell": 2}}, "r²SCAN+rVV10 against rev-vdW-DF2": {"on_each_member's_sign": {"agree": 4, "disagree": 0}, "on_each_pair's_order": {"agree": 3, "disagree": 0, "too_close_to_tell": 3}, "mean_difference": -0.12, "mean_absolute_difference_as_percent_of_the_mean_size": 7.2, "mean_absolute_difference_in_changes_between_members_as_percent_of_their_mean_size": 52.8}, "optB88-vdW against rev-vdW-DF2": {"on_each_member's_sign": {"agree": 4, "disagree": 0}, "on_each_pair's_order": {"agree": 3, "disagree": 0, "too_close_to_tell": 3}, "mean_difference": -0.0075, "mean_absolute_difference_as_percent_of_the_mean_size": 1.6, "mean_absolute_difference_in_changes_between_members_as_percent_of_their_mean_size": 40.3}, "RPBE against rev-vdW-DF2": {"on_each_member's_sign": {"agree": 4, "disagree": 0}, "on_each_pair's_order": {"agree": 3, "disagree": 0, "too_close_to_tell": 3}, "mean_difference": 1.16, "mean_absolute_difference_as_percent_of_the_mean_size": 69.3, "mean_absolute_difference_in_changes_between_members_as_percent_of_their_mean_size": 66.7}}}]}